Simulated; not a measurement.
{"formula": "LiTl3U2Se6", "space_group": "C2/m", "property": "electric field gradients and quadrupole couplings", "method": {"name": "r²SCAN+rVV10", "program": "dft", "known_error": "In our tests on 74 crystals, none a known magnet or with a U, 83 quadrupole couplings lay typically 10% from the measured ones, but small ones can be far off, and in four salts with nearly degenerate d orbitals Fe's Mössbauer splittings were mostly 1.6 to 3 times too large."}, "notes": ["The gradients are for atoms at rest. Vzz is the tensor's principal value of largest size. A coupling is the size of eQVzz/h, for the isotope's tabulated quadrupole moment Q (Stone, IAEA, INDC(NDS)-0833, 2021). A site's number counts its element's sites in the structure's order.", "Spin–orbit coupling is left out, which can move the gradients at and beside Tl and U. In our tests it moved some heavy elements' by next to nothing, and Bi's in Bi₂Se₃ by over half.", "At Tl1, Tl2, Se1 and Se2, a coarser mesh of k-points may change the gradient by up to a quarter, or by 0.04 × 10²¹ V/m² where it is small.", "We haven't compared a gradient at Tl1 and Tl2 with measurement, so the known error doesn't cover it.", "The gradients are those of the magnetic state, whose order, uneven filling of the orbitals or slight distortion can give a site a gradient or an asymmetry that the structure's symmetry forbids. Where it makes a site's atoms differ, the largest is given. An NQR line leaves out the hyperfine field of that order, which would split it.", "The remaining notes are on the crystal's structure and ground state.", "A partly filled 5f shell has several states in r²SCAN, and a calculation can end in one that is up to 0.1 eV per atom above the lowest, with another gap and another ranking of the magnetic orders.", "The ground state's moments on uranium are the spins alone, without the orbital moments that spin–orbit coupling brings. The real moments on uranium, and their order, may be quite different, or they may vanish.", "r²SCAN puts the filled 5f levels of uranium too high and the empty ones too low, which can close a gap, and then makes its magnetic order unreliable.", "r²SCAN+rVV10 can give a metal moments that are too large, or that the real one lacks, and can choose the wrong order."], "caution": "Some of these results are doubtful; see the notes after them.", "structure": {"cell": {"a": 7.159, "b": 12.404, "c": 8.02, "beta": 107.02}, "sites": [["Li", "2a", 0, 0, 0], ["Tl", "2d", 0, 0.5, 0.5], ["Tl", "4h", 0, 0.1614, 0.5], ["U", "4g", 0, 0.3331, 0], ["Se", "4i", 0.2747, 0, 0.8007], ["Se", "8j", 0.2415, 0.1731, 0.2085]], "relaxed_in": "r²SCAN+rVV10", "starting_structure": "a calculated one from the Alexandria database"}, "values": {"sites": {"Li": {"Vzz_1e21_V_per_m2": -0.02}, "Tl1": {"Vzz_1e21_V_per_m2": -7.99, "asymmetry": 0.24}, "Tl2": {"Vzz_1e21_V_per_m2": -6.38, "asymmetry": 0.46}, "U": {"Vzz_1e21_V_per_m2": null}, "Se1": {"Vzz_1e21_V_per_m2": 3.24, "asymmetry": 0.43}, "Se2": {"Vzz_1e21_V_per_m2": 3.32, "asymmetry": 0.78}}}, "ground_state": {"method": "r²SCAN+rVV10", "program": "dft", "energy_above_hull_meV_per_atom": 0, "magnetic_order": "ferromagnetic"}, "notes_on_the_results": {"notes": ["In 10²¹ V/m², Vzz comes out as −2.16 (asymmetry 0.76) at U. That isn't given as a value, since the f shell may be partly filled, and this calculation can't be relied on for which of its orbitals are filled.", "At Li the asymmetry comes out as 0.81, with Vzz at 14° to its shortest bond (to Se), and 7Li's coupling and highest NQR line as 0.019 and 0.01 MHz. Only Vzz is given as a value, and it shows only that the gradient is near zero, since in a metal so small a one may be mostly the k-mesh's noise.", "Where the asymmetry is near 1, Vzz's sign and axis say little.", "The remaining notes are on the crystal's structure and ground state.", "The gap depends on the magnetic order: on the k-points of the final runs in r²SCAN+rVV10, an order with opposed spins at +14.9 meV per U has a gap of about 0.4 eV, where the given order has none.", "The ground state's bands, in r²SCAN+rVV10, touch or overlap only slightly, and that functional can close a real gap."]}, "run_times": {"this_property": ["r²SCAN+rVV10 single point with electric field gradients, 2 runs (12 atoms, spin-polarised): 2.1 min (294 k-points) and 3.0 min (525 k-points) on 16 vCPUs (Intel Xeon)."]}}